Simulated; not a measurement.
{"formula": "YAu4In3", "space_group": "R-3m", "property": "electric field gradients and quadrupole couplings", "method": {"name": "r²SCAN", "program": "dft", "known_error": "These runs use's own PAW data, which differ from the ground state's."}, "notes": ["The gradients are for atoms at rest. Vzz is the tensor's principal value of largest size. A coupling is the size of eQVzz/h, for the isotope's tabulated quadrupole moment Q (Stone, IAEA, INDC(NDS)-0833, 2021). A site's number counts its element's sites in the structure's order.", "Spin–orbit coupling is left out, which can move the gradients at and beside Au and In. In our tests it moved some heavy elements' by next to nothing, and Bi's in Bi₂Se₃ by over half.", "At Y, In1 and In2, a coarser mesh of k-points may change the gradient by up to a quarter, or by 0.04 × 10²¹ V/m² where it is small."], "caution": "Some of these results are doubtful; see the notes after them.", "structure": {"cell": {"a": 4.646, "c": 27.131}, "sites": [["Y", "3a", 0, 0, 0], ["Au", "6c", 0, 0, 0.1225], ["Au", "6c", 0, 0, 0.386], ["In", "3b", 0, 0, 0.5], ["In", "6c", 0, 0, 0.2516]], "relaxed_in": "r²SCAN", "starting_structure": "a calculated one from the Alexandria database"}, "values": {"sites": {"Y": {"Vzz_1e21_V_per_m2": 1.3, "asymmetry": 0.0}, "Au1": {"Vzz_1e21_V_per_m2": 2.01, "asymmetry": 0.0, "Vzz_axis": "along c", "isotope": "197Au", "quadrupole_coupling_size_MHz": 26.6, "highest_NQR_line_MHz": 13.3}, "Au2": {"Vzz_1e21_V_per_m2": 7.75, "asymmetry": 0.0, "Vzz_axis": "along c (towards a neighbouring In)", "isotope": "197Au", "quadrupole_coupling_size_MHz": 103, "highest_NQR_line_MHz": 51.3}, "In1": {"Vzz_1e21_V_per_m2": 7.0, "asymmetry": 0.0, "isotope": "115In", "quadrupole_coupling_size_MHz": 131, "highest_NQR_line_MHz": 21.8}, "In2": {"Vzz_1e21_V_per_m2": 14.1, "asymmetry": 0.0, "isotope": "115In", "quadrupole_coupling_size_MHz": 263, "highest_NQR_line_MHz": 43.8}}}, "ground_state": {"method": "r²SCAN", "program": "dft", "energy_above_hull_meV_per_atom": 91, "magnetic_order": "none"}, "notes_on_the_results": {"notes": ["At Au1, a coarser mesh of k-points changes the gradient by 7%.", "By Löwdin's projections in the DFT code, Au1's d orbitals hold 9.67 electrons, and dxy + dx²−y² − (dxz + dyz)/2 − dz² is −0.03, with z along the axis of Vzz; Au2's d orbitals hold 9.64 electrons, and dxy + dx²−y² − (dxz + dyz)/2 − dz² is −0.03, with z along the axis of Vzz. These counts move charge from anions to cations, so they compare only between sites with like neighbours, and to about 0.03 electron. A positive imbalance makes Vzz more positive, but uneven p orbitals, which aren't counted, often outweigh it.", "The gradient at Au1 and Au2 is less sure than the known error says. Those of linear gold(I) were 11 to 38% too small, and those of square-planar gold(III) up to 1.9 mm/s off, most of all where the measured one is near zero."]}, "run_times": {"this_property": ["r²SCAN single point with electric field gradients (8 atoms, 2,700 k-points): 53 s on 4 vCPUs (Intel Xeon).", "r²SCAN single point with electric field gradients on a coarser k-mesh as a check (8 atoms, 1,323 k-points): 29 s on 4 vCPUs (Intel Xeon).", "r²SCAN single point (8 atoms, 578 k-points): 36 s on 4 vCPUs (Intel Xeon).", "Together these used 7.9 vCPU-minutes."]}}